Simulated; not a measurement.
{"formula": "Sb2O3", "space_group": "Fd-3m", "property": "relaxed structure and ground state", "method": {"name": "optB86b-vdW", "program": "VASP 6.6.1", "in_general": "The crystal is relaxed with density functional theory in VASP, a plane-wave PAW code, using optB86b-vdW, a nonlocal van der Waals functional, with spin. DFT starts from a learned potential's guess (PET-MAD or PET-OMat) where that lies near the starting structure, and from the starting structure too where the guess goes far. A few collinear magnetic orders are tried wherever a moment survives, and the relaxation keeps the starting symmetry unless such an order lowers it. All this is at 0 K, for perfectly ordered crystals, without zero-point energy, spin–orbit coupling or a Hubbard U. VASP gives the energies, forces and stresses, and our own optimiser moves the atoms and the cell, with the stress corrected for the finite cutoff."}, "values": {"volume_Å3_per_atom": 17.27, "density_g_per_cm3": 5.61, "formation_energy_eV_per_atom": -1.392, "band_gap_eV": 3.05, "least_direct_gap_eV": 3.31, "magnetic_order": "none"}, "structure": {"origin_choice": 2, "cell": {"a": 11.137}, "sites": [["Sb", "32e", 0.2417, 0.2417, 0.2417], ["O", "48f", 0.3153, 0.125, 0.125]], "relaxed_in": "optB86b-vdW", "starting_structure": "a measured one from the Crystallography Open Database", "before_relaxation": {"space_group": "Fd-3m", "origin_choice": 2, "cell": {"a": 11.152}, "sites": [["Sb", "32e", 0.2397, 0.2397, 0.2397], ["O", "48f", 0.3113, 0.125, 0.125]]}}, "measured": ["Measured at an unlisted temperature: a = 11.152 Å (Svensson, Acta Crystallographica B, 1975; COD 9007609). The relaxed volume is 0.4% smaller. In the measured cell, the relaxed fractional coordinates put every atom within 0.05 Å of its measured place."], "notes_on_the_results": {"notes": ["Relaxed Sb₂O₃: space group Fd-3m, 20 atoms in the primitive cell, 17.27 Å³ per atom, 5.61 g/cm³", "Neighbours: Sb has 6 O (3 at 2.01 and 3 at 2.88 Å) [SbO₃ trigonal pyramid]. O has 4 Sb (2 at 2.01 and 2 at 2.88 Å, the nearest two 132° apart). The shortest Sb–Sb distance is 3.67 Å.", "The strongest bonds, judged by their lengths, form separate Sb₄O₆ groups, and the shortest contact between those is Sb–O at 2.88 Å.", "Formation energy: −1.392 eV per atom, from rhombohedral Sb (space group R-3m) and O₂ molecules.", "Magnetism: no moments survive from a start with parallel spins.", "Band gap (optB86b-vdW): 3.05 eV, indirect, from a point near k = (0.64, 0.64, 0) to Γ. The least direct gap is 3.31 eV, at a point near k = (0.11, 0, 0). Here k is in the reciprocal axes of the conventional cell."]}, "run_times": {"this_calculation": ["VASP, optB86b-vdW single point (20 atoms, 16 k-points, spin-polarised, light settings): 70 s on 32 vCPUs (AMD EPYC).", "The learned potential PET-OMat, finite-difference Hessian to precondition DFT's relaxation, 2 runs (20 atoms): 7 to 8 s each on 4 vCPUs (Intel Xeon).", "VASP, optB86b-vdW relaxation, 2 runs (20 atoms): 3.5 min (16 k-points, 5 steps) and 3.8 min (4×4×4 k-mesh, 3 steps) on 32 vCPUs (AMD EPYC).", "VASP, optB86b-vdW single point with band energies (20 atoms, 3×3×3 k-mesh, bands at 33 k-points): 3.6 min on 32 vCPUs (AMD EPYC).", "Together these used 6.5 vCPU-hours."]}}